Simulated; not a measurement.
{"about": "The threshold displacement energy is the least kinetic energy that one atom of a crystal has to be given for a defect to be left behind. It decides which ions and electrons damage the crystal in plasma etching, ion implantation and electron microscopy, and it depends strongly on the direction of the kick.", "case": "W, bonded to 6 Se, in WSe2 (2H structure), kicked in one direction (random direction 6, along [−1 0.73 0.27 −0.02], 55° from pointing at a bonded neighbour)", "series": ["Displacing W, bonded to 6 Se, in WSe2 (2H structure), as the kick's direction (indexed in hexagonal axes) changes", "Displacing an atom A, bonded to 6 X, in crystals AX2 of the 2H structure, with the kick's direction fixed (random direction 6, along [−1 0.73 0.27 −0.02], 55° from pointing at a bonded neighbour), as the crystal changes"], "method": "Born–Oppenheimer molecular dynamics in r²SCAN, in VASP (plane waves to 300 eV, the PAW files W_sv, Se, the Γ point alone, no spin, and Gaussian smearing of 0.1 eV), in a cell of 150 atoms at the lattice constants of r²SCAN+rVV10. One atom of the relaxed crystal is given the kick, and our own velocity Verlet integrator moves the atoms on VASP's forces. Friction on the half of the atoms that lie farthest from the kick stands in for the rest of the crystal. A trajectory ends once every atom is back on a site of its own element, though not necessarily its first one, or once the damage has stopped changing. What is left is then relaxed, and counts as damage if an atom is still out of place and the cell lies over 0.5 eV above the perfect one. The kick is raised in strides of 20%, or more while no atom gets far, and the first stride that leaves damage is halved. Where an atom first went over 1.8 bonds and came back, at under two thirds of the threshold, the kicks 9.5% on either side are tried too. This is the bulk crystal, in which the next layer stops an atom that would leave a monolayer.", "limits": "The nuclei are classical and start at rest, with no thermal or zero-point motion, which would blur the threshold. The electrons stay in their lowest state without spin, so excited states and doping play no part. The cell as a whole is neutral, though a vacancy and an interstitial in it can take opposite charges. Damage counts as lasting if it's still there at the end, however small the barrier to its healing, so much of it may not survive at room temperature. A stronger kick doesn't always leave more damage, and a narrow window of damage can be missed between the kicks that were tried, or below them.", "tests_of_the_method": "The cell's size, the friction and the rules for ending a trajectory were tested without DFT, on 180 thresholds in eight classical models of Si, diamond, SiC, GaN, CdTe, quartz and MgO, against longer runs in cells of about 4,000 atoms with no friction, and with the damage relaxed in both. Of the thresholds for any damage, 60% were the same and 86% within 20%, but 8% differed by over a factor of 1.5, and those for a vacancy and an interstitial did about as well. In the same models a search in steps of 9.5% found a lower window of damage in a tenth of the cases, a median 30% lower. The PAW files' errors at short range are from two free atoms' energy in r²SCAN, in VASP at 400 eV, less that with all electrons, in PySCF. Of 24 relaxed vacancy–interstitial pairs that were drawn at random (in Al2O3, AlN, GaAs, Ge, MgO, Si3N4, SiC, SiGe, SiO2), and run for 0.5 ps at about 250 K, 24 lasted. ", "lab_check": "In crystals of this sort these thresholds haven't been checked against measurements. In oxides, the same method's least thresholds for O came out 60% and 72% under two measured ones.", "crystal_in_r²SCAN": {"name": "WSe2 (2H structure)", "axes_in_which_directions_are_indexed_Å": {"a": [3.305, 0.0, 0.0], "b": [-1.653, 2.863, 0.0], "c": [0.0, 0.0, 13.18]}, "volume_per_atom_Å³": 20.78, "masses_Da": {"W": 183.84, "Se": 78.97}, "shortest_distance_between_the_supercell's_images_Å": 15.8, "the_struck_atom's_bonds_Å": {"Se": [2.53, 2.53, 2.53, 2.53, 2.53, 2.53]}, "note": "The cell, and so its axes and volume, are r²SCAN+rVV10's.", "the_struck_atom's_Bader_charge": 1.09, "mean_Bader_charges": {"W": 1.09, "Se": -0.55}}, "direction": {"name": "random direction 6, along [−1 0.73 0.27 −0.02], 55° from pointing at a bonded neighbour", "unit_vector": [-0.965, 0.258, -0.053], "atoms_near_its_line": [{"element": "Se", "ahead_Å": 0.4, "aside_Å": 2.5}, {"element": "Se", "ahead_Å": 0.58, "aside_Å": 2.46}, {"element": "Se", "ahead_Å": 1.26, "aside_Å": 2.2}, {"element": "Se", "ahead_Å": 1.43, "aside_Å": 2.09}, {"element": "W", "ahead_Å": 2.33, "aside_Å": 2.34}, {"element": "W", "ahead_Å": 3.19, "aside_Å": 0.87}, {"element": "Se", "ahead_Å": 3.59, "aside_Å": 2.1}, {"element": "Se", "ahead_Å": 3.77, "aside_Å": 1.77}]}, "threshold_displacement_energy_in_r²SCAN": {"for_any_lasting_damage": {"eV": 41.0, "between_eV": [39.1, 42.8]}, "for_a_vacancy_and_an_interstitial": {"eV": 59.0, "between_eV": [56.3, 61.6]}, "about": "Each is the middle of the two kicks that it lies between. The second needs an empty site: one that is left over when as many sites as possible are each given an atom of their own, within 0.8 of their shortest bond, or 0.65 for an atom of another element that has a nearer site. The second is usually sought up to three times the first, or 153 eV. The first also counts switched bonds and swapped atoms, if they cost over 0.5 eV. Either counts damage among any of the crystal's elements, and not only the struck one."}, "kicks_tried_in_r²SCAN": [{"kick_eV": 6.91, "outcome": "no damage: the crystal healed", "farthest_move_of_the_struck_atom_Å": 1.0, "most_kinetic_energy_of_another_atom_eV": 0.6, "fs": 114, "steps": 20, "drift_in_energy_as_percent_of_the_kick": 0.5}, {"kick_eV": 11.9, "outcome": "no damage: the crystal healed", "farthest_move_of_the_struck_atom_Å": 1.81, "most_kinetic_energy_of_another_atom_eV": 2.6, "fs": 399, "steps": 66, "drift_in_energy_as_percent_of_the_kick": -0.4}, {"kick_eV": 14.3, "outcome": "no damage: the crystal healed", "farthest_move_of_the_struck_atom_Å": 1.86, "most_kinetic_energy_of_another_atom_eV": 3.1, "fs": 393, "steps": 69, "drift_in_energy_as_percent_of_the_kick": -0.2}, {"kick_eV": 17.2, "outcome": "no damage: the crystal healed", "farthest_move_of_the_struck_atom_Å": 1.95, "most_kinetic_energy_of_another_atom_eV": 4.4, "fs": 452, "steps": 82, "drift_in_energy_as_percent_of_the_kick": -0.4}, {"kick_eV": 20.6, "outcome": "no damage: the crystal healed", "farthest_move_of_the_struck_atom_Å": 2.06, "most_kinetic_energy_of_another_atom_eV": 6.0, "fs": 463, "steps": 90, "drift_in_energy_as_percent_of_the_kick": -0.4}, {"kick_eV": 24.8, "outcome": "no damage: the crystal healed", "farthest_move_of_the_struck_atom_Å": 2.18, "most_kinetic_energy_of_another_atom_eV": 8.1, "fs": 377, "steps": 81, "drift_in_energy_as_percent_of_the_kick": -0.3}, {"kick_eV": 29.7, "outcome": "no damage: the crystal healed", "farthest_move_of_the_struck_atom_Å": 2.39, "most_kinetic_energy_of_another_atom_eV": 10.4, "fs": 386, "steps": 79, "drift_in_energy_as_percent_of_the_kick": -0.1}, {"kick_eV": 35.7, "outcome": "no damage: the crystal healed", "farthest_move_of_the_struck_atom_Å": 2.87, "most_kinetic_energy_of_another_atom_eV": 13.0, "fs": 742, "steps": 138, "drift_in_energy_as_percent_of_the_kick": -0.1}, {"kick_eV": 39.1, "outcome": "no damage: the crystal healed", "farthest_move_of_the_struck_atom_Å": 3.02, "most_kinetic_energy_of_another_atom_eV": 14.5, "fs": 1187, "steps": 201, "drift_in_energy_as_percent_of_the_kick": -0.8}, {"kick_eV": 42.8, "outcome": "damage with no empty site (atoms between sites or sharing one: 1 Se and 1 W; atoms on another element's site: 1 Se)", "farthest_move_of_the_struck_atom_Å": 3.91, "most_kinetic_energy_of_another_atom_eV": 16.1, "stored_energy_eV": 10.26, "fs": 2174, "steps": 340, "drift_in_energy_as_percent_of_the_kick": -2.3}, {"kick_eV": 51.4, "outcome": "damage with no empty site (atoms on another element's site: 1 W; atoms that are shifted, but keep their neighbours: 1 Se)", "farthest_move_of_the_struck_atom_Å": 3.67, "most_kinetic_energy_of_another_atom_eV": 19.5, "stored_energy_eV": 8.59, "fs": 2440, "steps": 377, "drift_in_energy_as_percent_of_the_kick": -2.2}, {"kick_eV": 56.3, "outcome": "damage with no empty site (atoms between sites or sharing one: 1 Se and 1 W)", "farthest_move_of_the_struck_atom_Å": 3.82, "most_kinetic_energy_of_another_atom_eV": 21.4, "stored_energy_eV": 8.59, "fs": 1684, "steps": 290, "drift_in_energy_as_percent_of_the_kick": -1.3}, {"kick_eV": 61.6, "outcome": "damage (empty sites: 2 W; atoms between sites or sharing one: 1 Se and 2 W)", "farthest_move_of_the_struck_atom_Å": 4.03, "most_kinetic_energy_of_another_atom_eV": 23.2, "stored_energy_eV": 15.79, "fs": 2576, "steps": 409, "drift_in_energy_as_percent_of_the_kick": -1.7}], "course_of_the_weakest_damaging_kick_in_r²SCAN": {"kick_eV": 42.8, "columns": ["fs", "the struck atom's distance from its site, Å", "its kinetic energy, eV", "the cell's potential energy, eV"], "rows": [[9.81, 0.65, 39.01, 3.74], [13.36, 0.87, 36.6, 6.0], [18.89, 1.21, 33.2, 8.82], [29.03, 1.76, 21.8, 16.87], [42.96, 2.25, 8.3, 16.47], [63.25, 2.61, 1.89, 20.34], [96.65, 2.94, 0.65, 25.96], [142.46, 3.22, 0.13, 33.48], [210.11, 2.88, 0.74, 29.39], [316.92, 2.41, 2.03, 29.67], [475.04, 2.75, 0.27, 27.27], [707.15, 3.7, 0.09, 24.86], [1058.32, 3.53, 0.14, 21.11], [1588.99, 3.42, 0.05, 18.23]], "highest_potential_energy": {"eV": 33.48, "as_percent_of_the_kick": 78, "fs": 142.5, "the_struck_atom's_distance_from_its_site_Å": 3.22}, "most_kinetic_energy_of_another_atom": {"element": "W", "eV": 16.06, "fs": 48.5}, "closest_approaches_Å": {"Se–Se": 2.13, "Se–W": 1.96, "W–W": 1.77}, "error_of_the_PAW_files_for_two_free_atoms_that_close_as_percent_of_the_kick": {"Se–Se": 0.0, "Se–W": 0.0, "W–W": 1.2}}, "what_it_leaves_in_r²SCAN": {"kick_eV": 42.8, "the_struck_atom_ends": "on another site of its own element, 3.4 Å from its start", "empty_sites": [], "atoms_out_of_place": 3, "those_atoms": [{"atom": "another W (number 60)", "moved_Å": 2.28, "nearest_site": "Se", "from_that_site_Å": 0.82, "shares_that_site_with_number": 69, "neighbours_Å": [["Se", 2.33], ["W", 2.51], ["W", 2.58], ["Se", 2.6], ["Se", 2.7], ["W", 3.08], ["Se", 3.24], ["Se", 3.5]]}, {"atom": "another Se (number 93)", "moved_Å": 1.81, "nearest_site": "W", "from_that_site_Å": 0.93, "neighbours_Å": [["Se", 2.36], ["W", 2.52], ["W", 2.58], ["Se", 3.0]]}, {"atom": "another Se (number 69)", "moved_Å": 1.72, "nearest_site": "Se", "from_that_site_Å": 1.72, "shares_that_site_with_number": 60, "neighbours_Å": [["W", 2.33], ["W", 2.57], ["Se", 2.89], ["Se", 2.91]]}], "atoms_that_took_a_like_atom's_site": 1, "stored_energy_eV": 10.26, "stored_as_percent_of_the_kick": 24}, "what_the_weakest_kick_that_empties_a_site_leaves_in_r²SCAN": {"kick_eV": 61.6, "the_struck_atom_ends": "between sites, 3.3 Å from its start", "empty_sites": [{"element": "W", "from_the_struck_atom's_site_Å": 0.0}, {"element": "W", "from_the_struck_atom's_site_Å": 3.3}], "atoms_out_of_place": 3, "those_atoms": [{"atom": "the struck W (number 0)", "moved_Å": 3.25, "nearest_site": "Se", "from_that_site_Å": 1.95, "from_the_nearest_empty_site_or_its_periodic_image_Å": 3.21, "neighbours_Å": [["Se", 2.21], ["Se", 2.38], ["Se", 2.38], ["Se", 2.77], ["Se", 2.82], ["Se", 3.13], ["W", 3.34]]}, {"atom": "another W (number 60)", "moved_Å": 3.14, "nearest_site": "Se", "from_that_site_Å": 0.96, "from_the_nearest_empty_site_or_its_periodic_image_Å": 3.14, "shares_that_site_with_number": 63, "neighbours_Å": [["Se", 2.28], ["Se", 2.49], ["W", 2.55], ["W", 2.55], ["Se", 2.6], ["Se", 2.64], ["W", 3.24], ["Se", 3.47]]}, {"atom": "another Se (number 63)", "moved_Å": 2.2, "nearest_site": "Se", "from_that_site_Å": 1.38, "from_the_nearest_empty_site_or_its_periodic_image_Å": 2.51, "shares_that_site_with_number": 60, "neighbours_Å": [["W", 2.28], ["Se", 2.89], ["Se", 2.9], ["Se", 2.93]]}], "atoms_that_took_a_like_atom's_site": 1, "stored_energy_eV": 15.79, "stored_as_percent_of_the_kick": 26}, "energies_by_method": {"about": "Single points in VASP, without spin, on the r²SCAN structures from the kick of 42.8 eV, each less the perfect cell's energy in the same method. They show how far the methods agree on the energies behind the threshold, and aren't thresholds themselves.", "potential_energy_of_its_highest_frame": {"r²SCAN": {"eV": 33.48}, "PBEsol": {"eV": 31.37, "percent_over_r²SCAN": -6.3}, "RPBE": {"eV": 31.84, "percent_over_r²SCAN": -4.9}, "HSE06": {"eV": 35.51, "percent_over_r²SCAN": 6.1}, "with_other_settings": {"r²SCAN on four k-points": {"eV": 33.54, "percent_over_r²SCAN": 0.2}}, "the_methods_agree_on_its_sign": true}, "energy_stored_in_the_relaxed_damage": {"r²SCAN": {"eV": 10.26}, "PBEsol": {"eV": 9.73, "percent_over_r²SCAN": -5.2}, "RPBE": {"eV": 9.88, "percent_over_r²SCAN": -3.7}, "HSE06": {"eV": 10.76, "percent_over_r²SCAN": 4.8}, "with_other_settings": {"r²SCAN on four k-points": {"eV": 10.25, "percent_over_r²SCAN": -0.2}}, "the_methods_agree_on_its_sign": true}, "spin": "In r²SCAN, a start from parallel moments on the atoms around the damage finds no lower state with spin."}, "projectiles_from_r²SCAN's_threshold_for_any_damage": {"about": "The least energy with which each could hand a free atom of this element 41.0 eV, in one head-on collision. These aren't a real ion's thresholds: it loses energy on its way in and pushes on several atoms at once, but in a compound can hand on more by way of another element's atom.", "ions_eV": {"H": 1890.0, "He": 492.0, "B": 195.0, "F": 121.0, "Ar": 69.9, "As": 49.8, "Xe": 42.2}, "electron_keV": 1430.0}, "doubts": ["Some of these results are doubtful; see the notes after them."], "structures": {"about": "Lengths are in Å, positions are Cartesian, and atoms are counted from 0.", "primitive_cell": {"symbols": ["W", "W", "Se", "Se", "Se", "Se"], "cell": [[3.3054, 0.0, 0.0], [-1.6527, 2.8625, 0.0], [0.0, 0.0, 13.1797]], "positions": [[0.0, 1.9084, 3.2949], [1.6527, 0.9542, 9.8848], [0.0, 1.9084, 8.2177], [1.6527, 0.9542, 4.962], [1.6527, 0.9542, 1.6278], [0.0, 1.9084, 11.5519]]}, "struck_atom_of_the_primitive_cell": 0, "supercell_in_primitive_vectors": [[3, 2, -1], [2, 3, 1], [5, 0, 0]], "struck_atom_of_the_supercell": {"number": 0, "starts_at": [0.0, 1.909, 3.295]}, "supercell_after_the_kick_of_42.8_eV": {"symbols": ["W", "W", "Se", "Se", "Se", "Se", "W", "W", "Se", "Se", "Se", "Se", "W", "W", "Se", "Se", "Se", "Se", "W", "W", "Se", "Se", "Se", "Se", "W", "W", "Se", "Se", "Se", "Se", "W", "W", "Se", "Se", "Se", "Se", "W", "W", "Se", "Se", "Se", "Se", "W", "W", "Se", "Se", "Se", "Se", "W", "W", "Se", "Se", "Se", "Se", "W", "W", "Se", "Se", "Se", "Se", "W", "W", "Se", "Se", "Se", "Se", "W", "W", "Se", "Se", "Se", "Se", "W", "W", "Se", "Se", "Se", "Se", "W", "W", "Se", "Se", "Se", "Se", "W", "W", "Se", "Se", "Se", "Se", "W", "W", "Se", "Se", "Se", "Se", "W", "W", "Se", "Se", "Se", "Se", "W", "W", "Se", "Se", "Se", "Se", "W", "W", "Se", "Se", "Se", "Se", "W", "W", "Se", "Se", "Se", "Se", "W", "W", "Se", "Se", "Se", "Se", "W", "W", "Se", "Se", "Se", "Se", "W", "W", "Se", "Se", "Se", "Se", "W", "W", "Se", "Se", "Se", "Se", "W", "W", "Se", "Se", "Se", "Se"], "cell": [[6.6108, 5.7251, -13.1797], [1.6527, 8.5876, 13.1797], [16.5269, 0.0, 0.0]], "positions": [[-3.41, 1.77, 3.07], [1.66, 0.96, 9.9], [0.0, 1.95, 8.25], [1.74, 0.89, 4.97], [1.68, 0.89, 1.72], [0.01, 1.89, 11.59], [3.38, 1.87, 3.29], [4.96, 0.96, 9.88], [3.3, 1.92, 8.23], [4.98, 0.9, 4.98], [4.99, 0.89, 1.62], [3.31, 1.91, 11.56], [1.66, 4.73, 3.15], [3.31, 3.82, 9.91], [1.63, 4.78, 8.27], [3.21, 3.77, 4.94], [3.33, 3.75, 1.58], [1.68, 4.78, 11.61], [6.61, 1.85, 3.3], [8.26, 0.96, 9.88], [6.61, 1.92, 8.22], [8.24, 0.9, 4.97], [8.22, 0.9, 1.62], [6.61, 1.91, 11.55], [4.92, 4.73, 3.3], [6.61, 3.82, 9.89], [4.95, 4.78, 8.23], [6.59, 3.78, 4.96], [6.6, 3.79, 1.65], [4.97, 4.78, 11.56], [3.28, 7.58, 3.28], [4.96, 6.68, 9.89], [3.29, 7.63, 8.24], [4.93, 6.64, 4.96], [4.95, 6.63, 1.63], [3.33, 7.65, 11.57], [9.87, 1.85, 3.28], [11.57, 0.96, 9.9], [9.92, 1.92, 8.23], [11.5, 0.91, 4.98], [11.41, 0.84, 1.52], [9.91, 1.91, 11.55], [8.27, 4.73, 3.3], [9.92, 3.83, 9.9], [8.27, 4.78, 8.23], [9.96, 3.74, 5.0], [9.85, 3.76, 1.59], [8.26, 4.78, 11.55], [6.6, 7.59, 3.3], [8.27, 6.68, 9.89], [6.61, 7.63, 8.22], [8.26, 6.65, 4.96], [8.25, 6.63, 1.64], [6.62, 7.64, 11.55], [4.92, 10.42, 3.27], [6.61, 9.55, 9.88], [4.96, 10.5, 8.22], [6.6, 9.51, 4.95], [6.61, 9.5, 1.63], [4.97, 10.5, 11.55], [12.62, 3.26, 5.02], [14.88, 0.97, 9.9], [13.22, 1.96, 8.25], [14.75, 0.83, 4.82], [14.84, 0.83, 1.53], [13.22, 1.89, 11.58], [11.54, 4.72, 3.19], [13.22, 3.83, 9.97], [11.6, 4.78, 8.26], [14.77, 3.86, 5.7], [13.15, 3.73, 1.49], [11.55, 4.78, 11.59], [9.91, 7.58, 3.28], [11.57, 6.69, 9.92], [9.93, 7.64, 8.24], [11.59, 6.6, 4.92], [11.56, 6.68, 1.56], [9.9, 7.65, 11.56], [8.26, 10.47, 3.29], [9.92, 9.55, 9.89], [8.27, 10.5, 8.21], [9.9, 9.5, 4.95], [9.9, 9.51, 1.63], [8.26, 10.51, 11.55], [6.46, 13.29, 3.22], [8.27, 12.41, 9.88], [6.62, 13.38, 8.22], [8.23, 12.45, 4.89], [8.28, 12.42, 1.66], [6.62, 13.36, 11.55], [14.72, 4.62, 3.24], [16.55, 3.82, 9.97], [14.89, 4.84, 8.41], [16.57, 2.82, 3.44], [16.43, 3.97, 1.38], [14.88, 4.78, 11.65], [13.19, 7.62, 3.25], [14.88, 6.73, 10.01], [13.24, 7.64, 8.28], [14.85, 6.65, 4.85], [14.83, 6.63, 1.62], [13.19, 7.67, 11.62], [11.58, 10.44, 3.29], [13.22, 9.56, 9.92], [11.58, 10.5, 8.23], [13.22, 9.49, 4.96], [13.21, 9.52, 1.6], [11.56, 10.52, 11.56], [10.04, 13.33, 3.3], [11.57, 12.41, 9.88], [9.92, 13.38, 8.22], [11.61, 12.33, 4.99], [11.61, 12.33, 1.62], [9.92, 13.36, 11.55], [16.54, 7.59, 3.24], [18.18, 6.69, 9.93], [16.52, 7.63, 8.28], [18.13, 6.55, 4.9], [18.19, 6.67, 1.56], [16.56, 7.67, 11.63], [14.87, 10.44, 3.29], [16.54, 9.55, 9.92], [14.88, 10.49, 8.24], [16.51, 9.47, 4.94], [16.51, 9.5, 1.6], [14.88, 10.52, 11.57], [13.23, 13.3, 3.3], [14.87, 12.41, 9.89], [13.22, 13.36, 8.22], [14.88, 12.34, 4.96], [14.87, 12.36, 1.63], [13.22, 13.37, 11.55], [18.15, 10.43, 3.28], [19.84, 9.55, 9.89], [18.18, 10.49, 8.23], [19.8, 9.47, 4.95], [19.8, 9.47, 1.61], [18.2, 10.51, 11.56], [16.52, 13.31, 3.29], [18.19, 12.41, 9.88], [16.53, 13.36, 8.22], [18.17, 12.34, 4.94], [18.14, 12.33, 1.61], [16.53, 13.37, 11.54], [19.8, 13.29, 3.25], [21.49, 12.41, 9.88], [19.84, 13.37, 8.22], [21.43, 12.31, 4.93], [21.39, 12.29, 1.56], [19.84, 13.36, 11.55]]}}, "notes_on_the_results": {"doubts": ["At 42.8 eV a site would count as empty if an atom could fill one only from 0.05 bonds nearer, so the threshold for a vacancy may rest on our rule for an empty site.", "At 51.4 eV a site of W is filled only by an atom of Se that is 0.48 bonds from it, and could also be called empty, so the threshold for a vacancy may rest on our rule for an empty site.", "At 56.3 eV a site of W is filled only by an atom of Se that is 0.48 bonds from it, and could also be called empty, so the threshold for a vacancy may rest on our rule for an empty site."]}, "run_times": ["r²SCAN+rVV10 relaxation of the crystal's own cell in VASP (6 atoms): 767 s on 16 vCPUs (AMD EPYC).", "r²SCAN relaxation in VASP (150 atoms): 704 s on 32 vCPUs (AMD EPYC).", "a leg of a r²SCAN trajectory in VASP, 22 runs (150 atoms): 916 to 7,757 s each on 32 vCPUs (AMD EPYC, Intel Xeon).", "r²SCAN relaxation after a trajectory, in VASP, 4 runs (150 atoms): 689 to 1,135 s each on 32 vCPUs (AMD EPYC, Intel Xeon).", "single points in VASP (r²SCAN, PBEsol, RPBE), 3 runs (150 atoms): 275 to 471 s each on 32 vCPUs (AMD EPYC).", "single point in VASP (r²SCAN), 4 runs (150 atoms): 553 to 1,050 s each on 32 vCPUs (AMD EPYC, Intel Xeon).", "single points in VASP (r²SCAN, HSE06), 3 runs (150 atoms): 3,413 to 3,917 s each on 32 vCPUs (AMD EPYC, Intel Xeon).", "r²SCAN single point in VASP, with Bader's charges by critic2 (150 atoms): 245 s on 32 vCPUs (AMD EPYC)."]}